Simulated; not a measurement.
{"formula": "Sr5Al2As6", "space_group": "Pbam", "property": "surface energy and band edges", "of": {"face": "(0 4 1)", "termination": "Al, with As at 0.26 Å beneath it as cut"}, "method": {"name": "r²SCAN+rVV10 on a slab, with HSE06 for the band edges that are marked so", "program": "dft", "known_error": "In our tests on ten faces, ionisation energies were on average 0.4 eV off in HSE06 and 0.8 in r²SCAN, and up to 1.1 and 1.7 too low (MgO), and seven faces' affinities 0.3 and 0.4 eV off on average, and up to 0.9 and 1.2; the surface energy is untested."}, "notes": ["The band edges given are the crystal's own.", "Broken As–As bonds may be left dangling, and a face that rebonds can have a far lower energy and other band edges.", "The surface stress is rough: in our test on one face of a metal, it went from 0.8 to 1.9 N/m with the mesh and the thickness.", "The cut breaks 12.2 Sr–As (3.12 to 3.40 Å), 1.5 Al–As (2.54 Å) and 0.8 As–As (2.52 Å) bonds per nm², for the two new faces together.", "The slab is bare and stoichiometric. A learned potential (PET-OMat) chose its cut and starting positions, from which r²SCAN+rVV10 relaxed it, with its middle held. A reconstruction may have been missed."], "caution": "Some of these results are doubtful; see the notes after them.", "structure": {"cell": {"a": 11.975, "b": 13.699, "c": 4.267}, "sites": [["Sr", "2a", 0, 0, 0], ["Sr", "4g", 0.0879, 0.2535, 0], ["Sr", "4g", 0.1747, 0.5118, 0], ["Al", "4h", 0.1741, 0.7094, 0.5], ["As", "4g", 0.1607, 0.8096, 0], ["As", "4h", 0.0097, 0.4085, 0.5], ["As", "4h", 0.1613, 0.1005, 0.5]], "relaxed_in": "r²SCAN+rVV10", "starting_structure": "a calculated one from the Alexandria database", "slab": {"atoms": 156, "thickness_A": 16.0, "surface_cell": {"a": 11.98, "b": 21.88, "gamma": 90.0}}}, "values": {"surface_energy_J_per_m2": 0.8, "ionisation_energy_eV": 3.62, "electron_affinity_eV": 3.12, "ionisation_energy_hse06_eV": 3.77, "electron_affinity_hse06_eV": 2.94, "work_function_eV": 3.82, "gap_at_face_eV": 0.0, "tensile_surface_stress_averaged_over_directions_N_per_m": 0.5, "outer_atoms_move_out_from_slab_middle_A": {"Al": -0.53}}, "ground_state": {"method": "r²SCAN+rVV10", "program": "dft", "energy_above_hull_meV_per_atom": 19, "magnetic_order": "none"}, "notes_on_the_results": {"notes": ["The face has states of its own at the Fermi level. Moments or a larger reconstruction could open a gap and lower the energy.", "In the slab's middle the Fermi level lies 0.2 eV under the crystal's gap. In a thick crystal, charge would pass between the face and the inside and bend the bands, so the ionisation energy and the affinity may be too low by about as much.", "HSE06 was run on a mesh that is coarse for a slab with no gap, so its band edges are less sure.", "The remaining notes are on the crystal's structure and ground state.", "In r²SCAN+rVV10, a gap as narrow as this crystal's is often half the real one, or less."]}, "run_times": {"this_property": ["The learned potential PET-OMat, first guess at the structure, which DFT may not use (26 atoms): 8 s on 4 vCPUs (AMD EPYC).", "The learned potential PET-OMat, screening and relaxations of candidate slabs, 4 runs: from 83 s (at most 128 atoms, 1 face) to 9.7 min (at most 128 atoms, 13 faces) on 16 vCPUs (AMD EPYC), summing to 19 min.", "r²SCAN+rVV10 relaxation in a fixed cell, 14 runs (cell with vacuum): from 37 s (52 atoms, 6 k-points, 6 steps) to 13 min (156 atoms, 6 k-points, 5 steps) on 16 vCPUs, summing to 45 min.", "r²SCAN+rVV10 single point, 29 runs: from 20 s (52 atoms, 6 k-points, cell with vacuum) to 16 min (156 atoms, 21 k-points, cell with vacuum) on 16 vCPUs, summing to 76 min.", "r²SCAN+rVV10 single point with band energies, 4 runs: from 8 s (26 atoms, 32 k-points, bands at 1 k-point) to 16 min (156 atoms, 15 k-points, bands at 9 k-points, cell with vacuum) on 16 vCPUs, summing to 29 min.", "r²SCAN+rVV10 single point with band energies (26 atoms, 24 k-points, bands at 1 k-point): 15 s on 4 vCPUs (AMD EPYC).", "HSE06 single point with band energies (26 atoms, 12 k-points, bands at 3 k-points): 64 s on 32 vCPUs (Intel Xeon).", "HSE06 single point, 5 runs (cell with vacuum): from 3.6 min to 16 min (both of those: 104 atoms, 2 k-points) on 16 vCPUs, summing to 35 min.", "Together these used 55 vCPU-hours.", "These runs were for 6 cuts of its faces together."]}}